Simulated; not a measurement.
{"step": "TiCl4* + SiH3* → TiCl3* + SiH3Cl*", "face": "Ti₅Si₃(0001)", "about": "Part of a network of reactions for the thermal atomic layer deposition of Ti5Si3 on itself. The slab was cut from the crystal at rev-vdW-DF2's lattice (a = 7.444, c = 5.105 Å), and is 7.7 Å thick, with its lowest 53% of atoms held and Si and Ti outermost. In rev-vdW-DF2 it had the lowest surface energy of 13 endings of 3 low-index faces that aren't polar, each in its smallest cell, at chemical potentials midway between those of the film's equilibria with its two neighbouring solids. It's a magnet in rev-vdW-DF2, with up to 0.3 μB on an atom, and the learned potentials that proposed its structures take no spin. In rev-vdW-DF2's tests of this slab with Cl, CO and an adatom, a finer k-mesh than the energies' moved an energy of adsorption by up to 0.005 eV (0.2%), and more held layers by 0.08 eV (3.8%), where the percentages are of those energies' mean size. The moments lie in the slab's held underside, and the calculated crystal has none. They vary by a few μB a cell with the method and the k-mesh, at little cost in energy. r²SCAN+rVV10 would make the clean slab a stronger magnet, and 10 meV an atom lower than without spin, but that state isn't used.", "method": "Plane-wave PAW DFT in our DFT code. rev-vdW-DF2 made the structures and vibrations, from starts that learned potentials proposed, and r²SCAN+rVV10, optB88-vdW and RPBE are single points on those structures. optB88-vdW is close kin to rev-vdW-DF2, so their agreement shows little, and RPBE has no dispersion, so it binds large fragments too weakly. A star marks what is adsorbed. Each fragment is alone in its cell on a clean face, where a film that grows is crowded and rough. Energies are electronic, with no zero-point energy unless they say so. The slab is Ti54Si36, with its lowest 48 atoms held, in a cell of 1.44 nm² by 25 Å, with a dipole correction. Its k-mesh is 2×2 shifted for structures and 3×3 shifted for energies, which are extrapolated from a Gaussian smearing of 0.2 eV. Each energy had a search for lower electronic states. rev-vdW-DF2's also tested for a magnet, and the other methods have spin only where it found one. Wavenumbers are with the slab held still, so by the reduced mass the stretch of a bond to one of its atoms is too low, by up to about half where that atom is much the lighter. Reactants and products are each at their lowest found, and apart, from runs that aren't among those timed here. For a metal complex that any cycle doses, a whole silane, H2, O2, O3 and N2O, that is only among the forms in which it lands from the gas. Atoms count as bonded within 1.22 times the sum of their covalent radii plus 0.1 Å, and hollows of different stacking aren't told apart.", "search": "The learned potential PET-MAD began 54 scans and 120 guesses with the bonds half made, and refined the lowest, which it also tried at 72 other places. Another learned potential climbed from 32 copies of the lowest tops. DFT tried 2 of the lowest paths, and a lower one may exist. Moves between sites and conformers are taken to be faster than the step. One calculator jumped between all these structures, which is the likely cause of any warning on its trajectory's energy. This is a second and harder search, whose top is given in place of the first one's.", "known_errors": ["Against 15 barriers of small molecules on Ru, Rh, Ir and NiAl, derived from measurements (three are those of functionals that match molecular beams, one of them RPBE), the mean absolute error was 0.41 eV (46% of the mean size) in rev-vdW-DF2, 0.50 (55%) in r²SCAN+rVV10, 0.35 (39%) in optB88-vdW and 0.16 (18%) in RPBE. On average rev-vdW-DF2 put the 7 from the gas 0.56 eV (77%) too low, the 5 splittings on the surface 0.29 eV (31%) too low and the 3 recombinations 0.28 eV (22%) too high. In rev-vdW-DF2, 29 differences between them of over 0.2 eV (0.87 on average) were 58% off, and 86% had the right sign. So rev-vdW-DF2 missed our pass mark (0.2 eV and 25%, with differences under 50% off and 85% right in sign). RPBE met it. Trends between faces are barely tested. No measured case had a halogen, a precursor or a large ligand, or was on Mo or a silicide.", "In all 26 whole reactions that were checked against tabulated enthalpies (of metal halides, carbonyls and RuO₄), all four methods put the way from the gaseous precursor to the film too far uphill, by a mean 1.6 to 1.9 eV a molecule (47% to 57% of the mean size). Their spread doesn't show this error, and how it's shared among the steps is unknown.", "A random 162 steps were searched again on PET-MAD alone, about three times as hard and from another seed. In rev-vdW-DF2 its top was over 0.1 eV lower (about 14% of a typical barrier) in 24, and that much higher in 11. Only 10 of the lower ones were converged saddles that lead to the products, and those were at most 0.5 eV lower.", "As a test of the program alone, VASP made r²SCAN+rVV10 single points on the same structures for 1099 steps of smaller fragments without spin. Its barriers differed from our DFT code's by a mean 0.004 eV (0.6% of their mean size), and by at most 0.03."], "outcome": "The top is a saddle that was converged on DFT's forces, with a negative curvature along its mode. DFT relaxations from its two sides gave the structures before and after it. Those could stop at 0.05 eV/Å, so either may be a shelf and no true minimum.", "top_above_the_reactants_eV": {"rev-vdW-DF2": 0.63, "r²SCAN+rVV10": 0.68, "optB88-vdW": 0.65, "RPBE": 0.81, "range": "0.18 eV, 26% of their mean size (0.05 eV without RPBE)"}, "reaction_energy_eV": {"rev-vdW-DF2": -0.76, "r²SCAN+rVV10": -0.8, "optB88-vdW": -0.66, "RPBE": -0.63, "range": "0.17 eV, 24% of their mean size (0.14 eV without RPBE)", "signs": "agree"}, "rates": {"about": "By transition-state theory, at kT/h over the highest in free energy of the top and the two sides, with no tunnelling, diffusion or count of equivalent paths. Where two fragments meet, a constant is per site, and is to be multiplied by both coverages. The adsorbate's atoms vibrate harmonically on a rigid slab, with imaginary modes and those under 50 cm⁻¹ raised to that, which understates the entropy of what is loosely bound.", "°C": [200, 300, 400], "forward": {"rev-vdW-DF2_zero_point_change_to_the_top_eV": -0.01, "rev-vdW-DF2_prefactor_over_the_top_at_300_°C_per_s": "5.1e+12", "log10_rate_constant_per_s": {"rev-vdW-DF2": [6.0, 7.2, 8.0], "r²SCAN+rVV10": [5.5, 6.8, 7.7], "optB88-vdW": [5.8, 7.0, 7.9], "RPBE": [4.1, 5.7, 6.7], "range": [1.9, 1.5, 1.3], "range_without_RPBE": [0.5, 0.4, 0.3]}}, "backward": {"rev-vdW-DF2_zero_point_change_to_the_top_eV": 0.0, "rev-vdW-DF2_prefactor_over_the_top_at_300_°C_per_s": "4.1e+12", "log10_rate_constant_per_s": {"rev-vdW-DF2": [-2.3, 0.3, 2.2], "r²SCAN+rVV10": [-3.2, -0.4, 1.5], "optB88-vdW": [-1.4, 1.0, 2.8], "RPBE": [-2.8, -0.1, 1.8], "range": [1.8, 1.4, 1.3], "range_without_RPBE": [1.8, 1.4, 1.3]}}}, "in_rev-vdW-DF2": {"apart": {"TiCl4*": "Ti to 1 Si and 2 Ti; Cl to 1 Ti (×3)", "SiH3*": "Si to 3 Ti; H to 1 Ti (×2)", "TiCl3*": "Ti to 3 Si and 4 Ti; Cl to 1 Ti (×3)", "SiH3Cl*": "Si to 3 Ti; H to 1 Ti (×2); Cl to 1 Ti"}, "along_the_path": {"before": {"eV_against_the_top_on_the_structures_mesh": -1.12, "parting_Ti1–Cl3_Å": 2.29, "forming_Cl3–Si6_Å": 3.1, "bonded": "Ti to 1 Si and 2 Ti; Cl to 1 Ti (×3); Cl to 3 Ti; Si to 3 Ti; H to 1 Ti (×2)"}, "top": {"eV_against_the_top_on_the_structures_mesh": 0.0, "parting_Ti1–Cl3_Å": 3.75, "forming_Cl3–Si6_Å": 2.47, "bonded": "Ti to 1 Si and 2 Ti; Cl to 1 Ti (×2); Cl to 2 Ti; Si to 3 Ti; H to 1 Ti (×2)"}, "after": {"eV_against_the_top_on_the_structures_mesh": -0.01, "parting_Ti1–Cl3_Å": 4.02, "forming_Cl3–Si6_Å": 2.33, "bonded": "Ti to 1 Si and 2 Ti; Cl to 1 Ti (×2); Cl to 2 Ti; Si to 3 Ti; H to 1 Ti (×2)"}}, "at_the_top": {"bonds_to_the_slab_Å": {"Ti1–Si(s)": [2.5], "Ti1–Ti(s)": [2.84, 3.12], "Cl2–Ti(s)": [2.47], "Cl3–Ti(s)": [2.4], "Cl5–Ti(s)": [2.51, 2.62], "Si6–Ti(s)": [2.51, 2.52, 2.92], "H7–Ti(s)": [1.84], "H9–Ti(s)": [1.84]}, "own_bonds_Å": {"Ti1–Cl2": 2.33, "Ti1–Cl4": 2.22, "Ti1–Cl5": 2.36, "Cl3–Si6": 2.47, "Si6–H7": 1.66, "Si6–H8": 1.49, "Si6–H9": 1.66}, "bader_charge_e": -1.56, "bader_charges_e": {"Ti1": 1.45, "Cl2": -0.63, "Cl3": -0.65, "Cl4": -0.58, "Cl5": -0.69, "Si6": 1.38, "H7": -0.6, "H8": -0.62, "H9": -0.6}, "work_function_eV": {"clean": 4.54, "with_it": 4.85}, "d_band_centre_of_the_bonded_atoms_when_clean_eV": 0.95, "moment_of_the_cell_μB": {"clean": 2.07, "with_it": 2.04}, "largest_move_of_a_slab_atom_Å": 0.33, "wavenumbers_cm-1": "40i 46 54 68 78 93 109 128 145 182 192 212 228 248 300 323 328 440 451 465 685 697 1291 1347 1419 1435 2157", "structure_Å": "Ti1 0.00 0.00 2.13; Cl2 -1.64 -1.62 2.47; Cl3 3.05 -2.17 2.46; Cl4 1.50 0.87 3.52; Cl5 -1.71 1.61 1.87; Si6 5.12 -3.32 1.77; H7 6.13 -2.00 1.65; H8 5.46 -3.53 3.20; H9 4.51 -4.86 1.63; Ti(s) -1.83 -1.37 0.02; Ti(s) -0.24 1.64 -0.17; Si(s) 0.68 -0.77 -0.14; Ti(s) 3.06 -2.15 0.06; Ti(s) -3.34 1.59 -0.19; Ti(s) 4.64 -4.80 -0.20; Ti(s) 6.21 -2.15 -0.18"}}, "doubts": ["Some of these results are doubtful; see the notes after them."], "notes_on_the_results": {"doubts": ["TiCl4* has no spin in r²SCAN+rVV10, which would make the slab a stronger magnet. Its energy includes rev-vdW-DF2's change with spin less the clean slab's, of -0.01 eV.", "TiCl4* had the program's warning on its electronic state: unconfirmed state.", "SiH3* has no spin in r²SCAN+rVV10, which would make the slab a stronger magnet. Its energy includes rev-vdW-DF2's change with spin less the clean slab's, of -0.02 eV.", "SiH3* had the program's warning on its electronic state: unconfirmed state.", "TiCl3* has no spin in r²SCAN+rVV10, which would make the slab a stronger magnet. Its energy includes rev-vdW-DF2's change with spin less the clean slab's, of -0.03 eV.", "TiCl3* had the program's warning on its electronic state: changed order, unconfirmed state.", "SiH3Cl* has no spin in r²SCAN+rVV10, which would make the slab a stronger magnet. Its energy includes rev-vdW-DF2's change with spin less the clean slab's, of -0.01 eV.", "SiH3Cl* had the program's warning on its electronic state: unconfirmed state.", "The top has no spin in r²SCAN+rVV10, which would make the slab a stronger magnet. Its energy includes rev-vdW-DF2's change with spin less the clean slab's, of -0.01 eV.", "The top had the program's warning on its electronic state: unconfirmed state.", "The minimum just before the top, with the reactants side by side, lies 0.49 eV below them apart, so the barrier from there is that much higher."]}, "run_times": ["a search for a fragment's poses with the learned potential PET-MAD (95 atoms): 6,119 s on 16 vCPUs (AMD EPYC 9755).", "a search for a step's saddles with the learned potential PET-MAD (99 atoms): 4,064 s on 16 vCPUs (Intel Xeon 6975P-C).", "rev-vdW-DF2 search for a saddle and its ends in our DFT code, with the learned potential PET-MAD choosing the steps (99 atoms): 4,038 s on 16 vCPUs (AMD EPYC 9755).", "rev-vdW-DF2 relaxation of a slab in our DFT code (90 atoms): 360 s on 16 vCPUs (AMD EPYC).", "rev-vdW-DF2 single point on a slab in our DFT code, with a search for lower electronic states, 5 runs (90 to 99 atoms): 38 to 9,352 s each on 16 vCPUs (AMD EPYC, Intel Xeon, Intel Xeon 6975P-C).", "r²SCAN+rVV10 single point on a slab in our DFT code, with a search for lower electronic states, 2 runs (90 to 99 atoms): 334 to 768 s each on 16 vCPUs (AMD EPYC 9755, Intel Xeon).", "optB88-vdW single point on a slab in our DFT code, with a search for lower electronic states, 2 runs (90 to 99 atoms): 889 to 1,365 s each on 16 vCPUs (AMD EPYC, AMD EPYC 9755).", "RPBE single point on a slab in our DFT code, with a search for lower electronic states, 2 runs (90 to 99 atoms): 1,175 to 2,146 s each on 16 vCPUs (AMD EPYC, AMD EPYC 9755).", "searches for saddles and their ends with a learned potential, and not DFT (99 atoms): 13 s on one shared H100.", "rev-vdW-DF2 force constants of an adsorbate by finite differences in our DFT code, 2 runs (99 atoms): 2,039 to 3,215 s each on 16 vCPUs (AMD EPYC 9755)."]}